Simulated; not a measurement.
{"formula": "Pb3O(OH)2I2", "space_group": "C2/m", "property": "phonon spectrum", "method": {"name": "harmonic phonons by finite displacements in r²SCAN", "program": "The DFT code for the forces and phonopy 4.13 for the interpolation, with our own scripts for the force constants and sums", "known_error": "In our tests of r²SCAN on insulators without moments, the highest optical frequency at Γ, without any longitudinal shift, was typically 1.3% from the measured one (91 crystals) and the entropy at 298 K 1.2% (62), with nine in ten within about 6 and 4%, but one soft polar mode was 30% too low."}, "notes": ["The force constants are from frozen waves at 6 distinct wavevectors, on a superlattice that is at least 12 Å across.", "The LO–TO splitting is from Born charges and ε∞ found by perturbation theory with r²SCAN.", "The optical frequencies at Γ are without the shift of the longitudinal modes.", "The sums over the modes are given whether or not the crystal survives to each temperature, and leave out anharmonicity and thermal expansion.", "An instability between the calculated wavevectors could be missed, as could a weak one to a uniform strain.", "The Debye temperature is that of a Debye spectrum with the same mean frequency, and can lie far from the usual one, which rests on the sound waves.", "Wavevectors q are in the reciprocal axes of the conventional cell.", "The vibrations are calculated without spin–orbit coupling, which can shift them with such heavy atoms.", "The remaining notes are on the crystal's structure and ground state.", "The gap in r²SCAN is typically 20 to 30% too narrow, by our tests.", "With spin–orbit coupling a gap in r²SCAN is usually too narrow, so it needn't be nearer the real one than the gap without."], "caution": "Some of these results are doubtful; see the notes after them.", "values": {"has_imaginary_modes": false, "highest_frequency_cm-1": 3779, "optical_frequencies_at_gamma_cm-1": [20, 29, 31, 33, 40, 45, 46, 49, 50, 53, 54, 56, 57, 62, 62, 69, 73, 76, 79, 82, 83, 87, 88, 95, 102, 118, 133, 157, 166, 179, 193, 226, 245, 246, 252, 252, 273, 277, 300, 316, 336, 350, 367, 400, 404, 408, 410, 590, 592, 617, 617, 708, 710, 3773, 3773, 3778, 3778], "highest_longitudinal_frequency_at_gamma_cm-1": 3779, "frequencies_at_zone_boundary_cm-1": {"q = (0, 0, 1/2)": [8, 10, 20, 21, 21, 29, 39, 39, 44, 50, 50, 51, 51, 54, 56, 58, 62, 63, 69, 71, 78, 79, 82, 86, 88, 96, 97, 106, 118, 133, 157, 166, 179, 193, 226, 246, 252, 253, 273, 277, 277, 300, 315, 350, 352, 367, 401, 404, 410, 413, 592, 592, 617, 617, 710, 713, 3773, 3773, 3778, 3778], "q = (1, 0, 0)": [13, 18, 20, 23, 30, 34, 40, 41, 42, 49, 50, 51, 52, 55, 55, 57, 60, 62, 66, 66, 78, 79, 80, 86, 87, 91, 99, 106, 118, 132, 157, 167, 179, 193, 227, 247, 249, 252, 254, 267, 274, 300, 314, 337, 348, 389, 402, 404, 404, 419, 594, 610, 616, 617, 708, 708, 3773, 3773, 3778, 3779], "q = (1, 0, 1/2)": [17, 19, 24, 25, 29, 33, 36, 36, 46, 47, 49, 52, 53, 54, 55, 60, 62, 62, 66, 72, 75, 80, 85, 86, 87, 91, 95, 106, 118, 132, 157, 167, 179, 193, 227, 239, 247, 252, 254, 271, 274, 300, 314, 335, 354, 389, 401, 401, 405, 419, 596, 606, 616, 617, 706, 710, 3773, 3773, 3778, 3779], "q = (1/2, 1/2, 1/2)": [21, 28, 31, 33, 38, 39, 42, 42, 45, 46, 48, 50, 51, 54, 56, 57, 60, 65, 65, 70, 71, 75, 82, 83, 85, 86, 94, 109, 124, 128, 183, 189, 191, 218, 221, 231, 234, 253, 289, 292, 301, 309, 314, 317, 369, 373, 374, 379, 455, 460, 573, 574, 624, 627, 692, 693, 3773, 3773, 3778, 3778], "q = (1/2, 1/2, 0)": [24, 25, 30, 35, 39, 39, 42, 43, 44, 46, 49, 50, 51, 53, 54, 59, 60, 64, 64, 71, 73, 77, 79, 85, 86, 86, 93, 109, 125, 128, 183, 189, 191, 218, 221, 230, 234, 254, 289, 292, 301, 308, 314, 317, 369, 374, 374, 380, 456, 459, 574, 574, 625, 627, 692, 692, 3773, 3773, 3778, 3778]}, "dispersion_cm-1": {"(ζ, 0, 0)": {"ζ = 0": [0, 0, 0, 20, 29, 31, 33, 43, 45, 46, 50, 52, 53, 54, 56, 63, 63, 64, 69, 73, 76, 79, 83, 86, 88, 89, 95, 102, 118, 133, 157, 166, 179, 193, 226, 246, 252, 252, 255, 273, 277, 300, 316, 341, 350, 398, 400, 404, 408, 410, 592, 609, 617, 617, 710, 712, 3773, 3773, 3778, 3779], "ζ = 1/2*": [10, 12, 20, 24, 25, 33, 35, 40, 45, 48, 50, 51, 52, 55, 56, 60, 61, 62, 67, 68, 79, 79, 81, 86, 88, 89, 97, 105, 118, 133, 157, 167, 179, 193, 226, 246, 251, 253, 255, 273, 274, 300, 315, 340, 349, 395, 401, 404, 404, 415, 593, 609, 616, 617, 707, 711, 3773, 3773, 3778, 3779], "ζ = 1": [13, 18, 20, 23, 30, 34, 40, 41, 42, 49, 50, 51, 52, 55, 55, 57, 60, 62, 66, 66, 78, 79, 80, 86, 87, 91, 99, 106, 118, 132, 157, 167, 179, 193, 227, 247, 249, 252, 254, 267, 274, 300, 314, 337, 348, 389, 402, 404, 404, 419, 594, 610, 616, 617, 708, 708, 3773, 3773, 3778, 3779]}, "(0, ζ, 0)": {"ζ = 0": [0, 0, 0, 20, 29, 31, 33, 40, 45, 46, 49, 50, 53, 56, 57, 60, 63, 69, 73, 73, 76, 79, 82, 83, 87, 88, 95, 102, 118, 133, 157, 179, 181, 200, 226, 245, 251, 252, 252, 277, 300, 316, 336, 339, 350, 367, 404, 407, 410, 424, 590, 592, 617, 620, 708, 710, 3773, 3773, 3778, 3778], "ζ = 1/2*": [23, 25, 30, 34, 38, 40, 42, 43, 46, 46, 47, 50, 50, 54, 57, 57, 60, 63, 64, 69, 75, 77, 80, 84, 85, 86, 93, 110, 124, 129, 183, 189, 191, 218, 221, 229, 234, 254, 289, 292, 300, 308, 315, 317, 365, 372, 381, 381, 456, 460, 574, 574, 625, 627, 692, 693, 3773, 3773, 3778, 3778], "ζ = 1": [13, 18, 20, 23, 30, 34, 40, 41, 42, 49, 50, 51, 52, 55, 55, 57, 60, 62, 66, 66, 78, 79, 80, 86, 87, 91, 99, 106, 118, 132, 157, 167, 179, 193, 227, 247, 249, 252, 254, 267, 274, 300, 314, 337, 348, 389, 402, 404, 404, 419, 594, 610, 616, 617, 708, 708, 3773, 3773, 3778, 3779]}, "(0, 0, ζ)": {"ζ = 0": [0, 0, 0, 20, 29, 32, 33, 45, 46, 48, 50, 52, 53, 54, 56, 58, 63, 63, 69, 73, 76, 79, 83, 86, 88, 91, 102, 105, 118, 133, 157, 166, 179, 193, 226, 246, 252, 252, 273, 277, 277, 300, 316, 350, 351, 367, 400, 404, 410, 413, 592, 592, 617, 617, 710, 712, 3773, 3773, 3778, 3778], "ζ = 1/4*": [6, 6, 13, 20, 25, 31, 35, 43, 47, 47, 50, 51, 53, 54, 56, 58, 62, 63, 69, 72, 77, 79, 83, 87, 88, 93, 100, 105, 118, 133, 157, 166, 179, 193, 226, 246, 252, 252, 273, 277, 277, 300, 315, 350, 351, 367, 400, 404, 410, 413, 592, 592, 617, 617, 710, 713, 3773, 3773, 3778, 3778], "ζ = 1/2": [8, 10, 20, 21, 21, 29, 39, 39, 44, 50, 50, 51, 51, 54, 56, 58, 62, 63, 69, 71, 78, 79, 82, 86, 88, 96, 97, 106, 118, 133, 157, 166, 179, 193, 226, 246, 252, 253, 273, 277, 277, 300, 315, 350, 352, 367, 401, 404, 410, 413, 592, 592, 617, 617, 710, 713, 3773, 3773, 3778, 3778]}}, "density_of_states": {"bin_width_cm-1": 200, "percent_of_modes": [55, 24, 7, 7, 0, 0, 0, 0, 0, 0, 0, 0, 0, 0, 0, 0, 0, 0, 7]}, "mean_frequency_cm-1": 444, "mean_frequency_by_element_cm-1": {"Pb": 74, "O": 331, "H": 1556, "I": 56}, "debye_temperature_of_the_mean_frequency_K": 852, "widest_gap_cm-1": 3058, "branch_groups": [{"branches": 28, "range_cm-1": [0, 111], "kinetic_energy_percent": {"Pb": 55, "I": 43}}, {"branches": 2, "range_cm-1": [118, 133], "kinetic_energy_percent": {"Pb": 99}}, {"branches": 20, "range_cm-1": [157, 460], "kinetic_energy_percent": {"O": 83, "H": 13}}, {"branches": 4, "range_cm-1": [573, 627], "kinetic_energy_percent": {"H": 92}}, {"branches": 2, "range_cm-1": [692, 715], "kinetic_energy_percent": {"H": 93}}, {"branches": 4, "range_cm-1": [3773, 3779], "kinetic_energy_percent": {"H": 94}}], "zero_point_energy_meV_per_atom": 82.6, "vibrational_free_energy_meV_per_atom": {"50 K": 81, "100 K": 74, "200 K": 50, "298 K": 17, "600 K": -121, "1000 K": -360}, "vibrational_entropy_J_per_K_mol_atoms": {"50 K": 8.6, "100 K": 16.8, "200 K": 28.2, "298 K": 36.0, "600 K": 51.2, "1000 K": 62.9}, "isochoric_heat_capacity_J_per_K_mol_atoms": {"50 K": 9.8, "100 K": 14.1, "200 K": 18.6, "298 K": 20.6, "600 K": 22.5, "1000 K": 23.2}, "isochoric_specific_heat_at_298_K_J_per_g_K": 0.222, "mean_on_site_force_constant_N_per_m": {"Pb": 102, "O": 260, "H": 279, "I": 29}, "rms_displacement_along_one_axis_at_298_K_Å": null, "rms_displacement_along_one_axis_at_0_K_Å": {"Pb": 0.041, "O": 0.069, "H": 0.165, "I": 0.054}, "rms_displacement_by_axis_at_298_K_Å": null}, "structure": {"cell": {"a": 13.623, "b": 6.027, "c": 12.373, "beta": 106.72}, "sites": [["Pb", "4i", 0.0613, 0, 0.889], ["Pb", "4i", 0.2027, 0, 0.351], ["Pb", "4i", 0.3818, 0, 0.8866], ["O", "4g", 0, 0.2485, 0], ["O", "8j", 0.0717, 0.238, 0.2486], ["H", "8j", 0.0362, 0.3018, 0.2984], ["I", "4i", 0.1549, 0, 0.5942], ["I", "4i", 0.2879, 0, 0.1331]], "relaxed_in": "r²SCAN", "starting_structure": "a calculated one from the Open Quantum Materials Database"}, "ground_state": {"method": "r²SCAN", "program": "dft", "energy_above_hull_meV_per_atom": 15, "magnetic_order": "none"}, "notes_on_the_results": {"notes": ["The zone's boundary is listed only where a wave doubles the cell. The softest mode there has 61% of its kinetic energy on Pb and 34% on I, and moves the atoms mostly along b. I moves furthest.", "In the interpolation, a few waves near zero frequency give 13% of the atoms' mass-weighted mean square displacement when warm. So the displacements at 298 K are unsettled and may be far off, and those at 0 K and the sums at 50 to 200 K are less sure than the rest.", "The dispersion's lines are in the reciprocal axes of the conventional cell, and run from Γ up to the wave that doubles the primitive cell. A point with * is interpolated, which is least sure for the lowest branches, and can make a real mode imaginary. At ζ = 0 the longitudinal modes have their shift for that direction. Here the interpolation may well make the lowest modes too soft."]}, "run_times": {"this_property": ["r²SCAN single point (20 atoms, 48 k-points): 27 s on 4 vCPUs (AMD EPYC).", "r²SCAN single point, 150 runs: from 9 s (20 atoms, 48 k-points) to 38 s (40 atoms, 24 k-points) on 16 vCPUs (AMD EPYC), summing to 62 min.", "r²SCAN DFPT permittivity and Born charges with their ground state (20 atoms, 36 k-points, further k-points of its own for the field's response): 27 s on 16 vCPUs (AMD EPYC).", "phonopy, phonon spectrum and thermal properties from given force constants (20 atoms): 5 s on 4 vCPUs (AMD EPYC).", "phonopy, phonon density of states from given force constants (20 atoms): 3 s on 4 vCPUs (AMD EPYC).", "phonopy, phonon dispersion from given force constants (20 atoms): 2 s on 4 vCPUs (AMD EPYC).", "Together these used 17 vCPU-hours."]}}